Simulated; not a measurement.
{"formula": "Ca3BiN", "space_group": "Pm-3m", "property": "barrier to an ion's migration", "of": {"ion": "Ca", "charge": 2, "mechanism": "interstitial", "path": "the easiest that leads in all three directions"}, "method": {"name": "r²SCAN in a supercell, on paths from nudged elastic bands in the learned potential PET-MAD", "program": "The DFT code, with UPET 0.3.1 and ASE 3.30 for the paths", "known_error": "For insulators' own interstitials we have compared only four barriers with measurements, and plain r²SCAN was 0.2 to 0.4 eV too low for F in three fluorites, and 0.06 for Ag in AgBr."}, "notes": ["The barrier is the least energy, above the lowest form of one isolated interstitial, at which the hops that were found join into one network in three directions. The energy to make the interstitial, its binding to other defects, and zero-point motion are left out.", "The supercell has 80 atoms and repeats every 13.8 Å, with the crystal's lattice held. The interstitial is made by adding Ca²⁺, against a uniform background charge, so no polaron goes with it.", "The potential's own figures, the hops' lengths, the neighbours at the saddle and the size corrections come from structures that the learned potential PET-MAD relaxed and DFT didn't. The potential was trained on r²SCAN, and has no notion of charge.", "Each energy has its own size correction, for the strain between the defect and its periodic copies, which the potential finds in a cell of 320 atoms.", "The search follows a limited number of forms and hops, and can miss a lower path.", "Fixed settings of the search for hops, unless a run says otherwise: BFGS relaxes the defect's forms to 0.015 eV/Å or for 150 steps, whichever comes first. Each hop is first relaxed halfway along, in up to 5 of the roomiest ways past the atoms in between. Only hops that may bear on a barrier, and a few more, get a band, by one of those ways. Another way gets one only if its middle lies below that band's top, so a lower way can be missed. A band starts with 5 to 9 images between its ends, and has springs of 1 eV/Å² and the improved tangent. FIRE moves it to 0.3 eV/Å or for 25 steps, and then, with its top image climbing and looser limits for the others, to 0.04 eV/Å or for 80 steps. A band that passes a resting place is split there. A top image that hasn't settled is then moved on its own, by BFGS. A hop is given up if its ends relax to other places, if over 0.12 eV/Å is left on its top image, or if an atom jumps over 2.2 Å between images. In a larger cell BFGS relaxes each form and saddle to 0.01 eV/Å or for 110 steps, with a saddle kept from moving along its unstable mode, or along its band if none is found. It counts as lost there if its fastest atom's distance to one of its 4 nearest neighbours changes by over 0.3 Å. Any band still running 120 minutes into the search is stopped, and so is any relaxation at 180 minutes.", "Fixed settings of the denser bands in PET-MAD: up to 12 hops that still have no saddle, and may decide the easiest path or the barrier that was asked for, get such bands from two starts, and keep the lower. Those have 7 to 35 images between their ends, whatever number the run has set, and springs of 5 eV/Å². FIRE moves them whole for up to 250 steps, and only then do their top images climb, by BFGS. They are given up 220 minutes into the search, and in this potential the search's other two limits on time are 180 minutes longer than usual.", "Fixed settings of DFT's correction of a hop: it takes up to 10 quasi-Newton steps, which start from the potential's force constants and move no atom over 0.2 Å. They end once the next is predicted to change the energy by under 0.02 eV, or 0.06 after the last that is allowed, and that change is added. A saddle whose first forces reach 0.15 eV/Å (rms) is also tested by a step off it, if any step is left.", "The values leave out spin–orbit coupling.", "The remaining notes are on the crystal's structure and ground state.", "The ground state's two gaps alone don't show whether spin–orbit coupling has inverted the bands.", "Without spin–orbit coupling, the gap in r²SCAN of a compound of Pb, Bi or Po can be far wider than the real one, as it is in PbTe and Bi₂Te₃.", "With spin–orbit coupling a gap in r²SCAN is usually too narrow, unless the bands are inverted, so it needn't be nearer the real one than the gap without."], "values": {"barrier_in_all_three_directions_eV": 0.75, "hops_calculated_in_DFT": [{"between": "two like forms of the interstitial", "only_turns_in_place": true, "atoms_move_by_Å": [1.79, 1.79], "saddle_above_the_lowest_form_eV": 0.75}], "neighbours_of_the_ion_that_moves_farthest": {"at_the_limiting_saddle": "2 N at 2.44 Å, 1 Bi at 2.77 Å and 1 Ca at 2.36 Å", "nearest_other_atom_there": "Ca at 3.17 Å", "nearest_N_there_had_they_not_moved": "2.71 Å"}, "size_correction_in_the_barrier_eV": -0.09, "by_the_learned_potential_alone": {"barrier_in_all_three_directions_eV": 0.7, "energies_along_the_limiting_hop_without_size_correction_eV": [0.01, 0.22, 0.6, 0.78, 0.5, 0.15, 0.0], "limiting_hop_bows_by_Å": 0.3}}, "structure": {"cell": {"a": 4.885}, "sites": [["Ca", "3c", 0, 0.5, 0.5], ["Bi", "1a", 0, 0, 0], ["N", "1b", 0.5, 0.5, 0.5]], "relaxed_in": "r²SCAN", "starting_structure": "a measured one from the Crystallography Open Database"}, "ground_state": {"method": "r²SCAN", "program": "dft", "energy_above_hull_meV_per_atom": 0, "magnetic_order": "none"}, "notes_on_the_results": {"notes": ["As the potential relaxes it, without DFT, the interstitial is a pair of Ca atoms 2.53 Å apart, in place of one on a site of Ca.", "For the interstitial and the saddle, DFT's energy is that of a structure which the potential relaxed and DFT didn't, since DFT's forces on it were already small. The path also needs 1 other kind of hop, with a lower saddle, which this calculation left to the potential.", "On the potential's interstitial and saddle, r²SCAN found forces of 0.04 eV/Å (rms), for which the change from relaxing, under 0.02 eV, was only estimated.", "Of 4 candidate hops, the potential has a finished band for 3. The search dropped 1 of the 4 beforehand, for lying over about 5 eV halfway or for sliding to another resting place. With no correction for the cell's size, it has the limiting hop's top at 0.78 eV. The lowest hop that this calculation left to the potential is one in which 3 atoms move together, by 1.66, 1.26 and 1.26 Å, with its top at 0.31 eV.", "The easiest path, which crosses the crystal in the bc plane, takes 0.35 eV, by a calculation that rests partly on structures which only the potential relaxed.", "In the supercell the potential has 0.31 eV for the saddle that limits its own easiest path, and on the same structures, with no atom moved, a second potential, PET-OMat, has 0.31 eV."]}, "run_times": {"this_property": ["The learned potential PET-MAD, relaxations and nudged elastic bands for an interstitial's hops, then single points of the smaller cell in PET-OMat (81 atoms, at least 3 paths, minima and saddles relaxed again with 321 atoms): 2.4 min on 16 vCPUs (AMD EPYC).", "The learned potential PET-MAD, finite-difference Hessian to precondition DFT's steps, 2 runs (81 atoms): 46 s to 1.8 min each on 4 vCPUs (AMD EPYC).", "r²SCAN single point, 2 runs (81 atoms, 4 k-points, charged cell): 24 to 44 s each on 16 vCPUs (Intel Xeon).", "Together these used 66 vCPU-minutes."]}}